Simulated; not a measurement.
{"subject": "Segregation of B as an interstitial to the coincidence interface of tetragonal MoSi2(110) with O-terminated α-quartz SiO2(0001)", "series": ["Guests as interstitials at the coincidence interface of tetragonal MoSi2(110) with O-terminated α-quartz SiO2(0001), in which the guest changes", "B as an interstitial at the interfaces of MoSi2 (C11b), in which the other material or the faces that meet changes"], "method": "Plane-wave PAW r²SCAN, at a cutoff of 540 eV, with no spin–orbit coupling, zero-point energy or entropy. The periodic cell has 260 sites and one guest for every 1.59 nm² of the interface, 13.6 Å from its images. Its size is fixed, and its second interface, whose atoms are held, is 11.6 Å away across the MoSi2. The learned potential PET-MAD proposed forms at the interface from 66 starts. r²SCAN relaxed 6 of those forms, mostly the likeliest to be lowest. The perfect crystal, in a cell of 81 sites, was searched likewise. Throughout, the perfect crystal included, the guest is an added atom. It may prefer another sort of site, which isn't compared here. A guest beside a vacancy wasn't tried, and a large one may lie lower there. Nor was it tried on the sites of the SiO2 or inside that, where it may lie lower. Relaxations ran to 0.015 eV/Å, looser than the program's default, on 2 k-points with a Gaussian smearing of 0.25 eV. Each energy is a single point on 16 k-points, at a smearing of 0.15 eV, with a search for lower electronic states, extrapolated to no smearing. In those the program solves a few k-points and interpolates to the rest, which isn't its default, and the search's trials take a coarser mesh. The other cells' meshes are about as dense. The other methods are such single points on r²SCAN's lowest structures, scaled to their own volume of MoSi2: PBEsol (510 eV, lengths × 0.9978) and RPBE (510 eV, lengths × 1.0101). Neighbours are an element's atoms up to 1.25 times as far as its nearest. A segregation energy is a form's energy less that of the guest's lowest form in the perfect crystal, so a negative one means that the interface binds it. The perfect crystal's lowest form was also relaxed in r²SCAN in a cell of 432 sites. That changes its lowest energy by -0.38 eV in r²SCAN, -0.33 eV in PBEsol and -0.31 eV in RPBE, and the segregation energies count from there. Whether the guest would dissolve or precipitate isn't tested.", "known_errors": "In our tests on 6 cases at interfaces, twice the area moved the lowest segregation energy by 0.04 eV on average (8% of the mean size, and at most 0.11 eV), and the change in the work of separation by 0.07 eV on average (8% of the mean size, and at most 0.18 eV). Harder searches on other potentials found a form over 0.05 eV lower, in the bulk or at the interface, in none of 20 random cases, and on the faces in 4 of 20. None of those tests had a compound wire or SiO2. An added guest in a conducting compound has many forms. In MoSi2 and WSi2 a defect's energy can converge slowly with the cell's size. So a weak binding's sign may differ at a lower coverage. ", "lab_check": "Too few measurements could be compared to pass or fail our segregation energies at interfaces. Against the only one, a loosely measured enthalpy at Al's interface with Al₂O₃, r²SCAN bound the guest too weakly, by 57% of the measured size.", "clean_interface": {"method": "r²SCAN", "surface_cells_of_wire_and_partner": [9, 7], "angle_between_their_shortest_lattice_vectors_deg": 19.0, "wire_strain_percent": 0, "partner_principal_strains_percent": [4.4, 4.0], "wire_thickness_A": 11.6, "partner_thickness_A": 11.3, "wire_atoms_in_a_full_layer": 27, "wire_atoms_added_at_the_interface": 6, "wires_outer_layers": [{"atoms": 6, "spacing_from_the_partners_first_layer_A": 0.84}, {"atoms": 27, "spacing_from_the_partners_first_layer_A": 2.99}], "pairs_across_the_interface": {"Mo-O": {"shortest_A": 1.95, "within_2.64_A": {"pairs_per_nm2": 2.5, "mean_A": 2.26}}, "Mo-Si": {"shortest_A": 3.43}, "Si-O": {"shortest_A": 1.62, "within_2.12_A": {"pairs_per_nm2": 7.5, "mean_A": 1.64}}, "Si-Si": {"shortest_A": 2.95}}, "work_of_separation_J_m2": 5.44, "parted_face": "The faces keep the interface's own arrangement or number of atoms, so they aren't both perfect.", "work_of_adhesion_against_a_perfect_face_J_m2": 4.83, "work_of_parting_one_layer_within_the_wire_J_m2": 3.98, "bonds_that_the_partners_bare_face_formed_A": {"O-O": [1.45, 1.6, 1.61, 1.61, 1.61, 1.62]}, "partner": "Every layer of it has distorted, by 0.36 to 0.96 Å.", "found_by": "learned potentials' searches over translations and the number of the wire's formula units, with the lowest forms relaxed in r²SCAN. The orientation and termination were chosen, and the interface was kept sharp.", "antisites": "The clean interface already has Mo on a site of the crystal's Si (1.3 Å from the plane). Sites here are named by their atoms in the clean cell. So a guest or vacancy in such an atom's place is really on the other sublattice, and its binding includes that antisite's removal, while the other element in its place restores the crystal's order."}, "in_the_perfect_crystal": [{"form": "interstitial", "r²SCAN": {"nearest_site_of_the_clean_cell_A": 1.73, "guest_to_neighbours_A": {"Si": [1.99, 1.99, 1.99, 1.99], "Mo": [2.49, 2.49, 2.49, 2.49]}, "guest_Voronoi_volume_A3": 8.9, "largest_move_of_the_host_A": 0.26, "guest_Bader_charge_e": -2.36}}], "at_the_interface": [{"form": "interstitial, 1.9 Å from the plane", "such_places_per_nm2": 0.63, "r²SCAN": {"nearest_site_of_the_clean_cell_A": 1.45, "guest_to_neighbours_A": {"Si": [1.94], "Mo": [2.03, 2.23, 2.26, 2.27]}, "guest_Voronoi_volume_A3": 11.8, "largest_move_of_the_host_A": 0.65, "guest_Bader_charge_e": -1.16, "segregation_energy_eV": -2.2}}, {"form": "interstitial, 0.4 Å from the plane", "such_places_per_nm2": 0.63, "r²SCAN": {"nearest_site_of_the_clean_cell_A": 1.85, "guest_to_neighbours_A": {"Si": [1.99, 2.01, 2.07, 2.22], "Mo": [2.61, 2.73]}, "guest_Voronoi_volume_A3": 13.0, "largest_move_of_the_host_A": 0.53, "guest_Bader_charge_e": -1.85, "segregation_energy_eV": -2.03}}, {"form": "interstitial, 2.8 Å from the plane", "such_places_per_nm2": 0.63, "r²SCAN": {"nearest_site_of_the_clean_cell_A": 1.72, "guest_to_neighbours_A": {"Si": [2.01, 2.01, 2.06], "Mo": [2.23, 2.41, 2.45, 2.47, 2.56]}, "guest_Voronoi_volume_A3": 9.6, "largest_move_of_the_host_A": 0.37, "guest_Bader_charge_e": -1.83, "segregation_energy_eV": -1.96}}, {"form": "interstitial, 0.2 Å from the plane, towards the SiO2", "such_places_per_nm2": 0.63, "r²SCAN": {"nearest_site_of_the_clean_cell_A": 1.74, "guest_to_neighbours_A": {"O": [1.35]}, "guest_Voronoi_volume_A3": 13.7, "largest_move_of_the_host_A": 0.67, "guest_Bader_charge_e": 0.44, "segregation_energy_eV": -1.56}}, {"form": "interstitial, 0.7 Å from the plane", "such_places_per_nm2": 0.63, "r²SCAN": {"nearest_site_of_the_clean_cell_A": 1.68, "guest_to_neighbours_A": {"Si": [1.92, 1.94, 1.95], "Mo": [2.28, 2.64]}, "guest_Voronoi_volume_A3": 15.2, "largest_move_of_the_host_A": 0.46, "guest_Bader_charge_e": -2.12, "segregation_energy_eV": -1.48}}, {"form": "interstitial, 0.5 Å from the plane", "such_places_per_nm2": 0.63, "r²SCAN": {"nearest_site_of_the_clean_cell_A": 1.74, "guest_to_neighbours_A": {"Si": [1.93, 1.98, 1.99], "Mo": [2.38, 2.83]}, "guest_Voronoi_volume_A3": 14.2, "largest_move_of_the_host_A": 0.75, "guest_Bader_charge_e": -1.93, "segregation_energy_eV": -1.17}}], "lowest_form": {"segregation_energy_eV": {"r²SCAN": -2.2, "RPBE": -2.08}, "agreement": "The methods agree on the sign. In r²SCAN and RPBE the interface binds the guest. They span 0.12 eV, or 5% of the largest."}, "cohesion": {"method": "The cell is parted between its two materials by 13 Å of vacuum, with a dipole correction, and relaxed. The change in the work of separation is the guest's energy on the faces less that in its lowest form at the interface (Rice and Wang's measure), so a positive one strengthens it and a negative one embrittles it. This is ideal brittle parting, with no plasticity, and it matters only as far as the guest gathers there. r²SCAN relaxed 4 of the potential's forms on the faces. The two materials stay joined at the cell's second interface.", "lab_check": "This sort missed its lab check, of the sign of a guest's effect on adhesion. With the guest in the lowest form that counted on either face, r²SCAN (in some cases r²SCAN+rVV10) had the right sign in 12 of 13 cases where it lowers a measured adhesion, and in 6 of 11 where it raises one (3 of 11 before we found values on oxides' faces unsound, and stopped counting them). With the guest kept on the wire's face those were 9 of 13 and 9 of 11. Most of the measurements are loose, and a bare face can be far more reactive than a real one.", "doubts": ["The bare oxygen-rich face is far more reactive than a real one, and the lowest way of pairing its oxygens wasn't searched for.", "Some of these results are doubtful; see the notes after them."], "with_the_guest_on_the_face_of_the_wire": {"form": "added, 0.7 Å beneath the outermost plane of the face of MoSi2, though open to the vacuum", "r²SCAN": {"guest_to_neighbours_A": {"Si": [1.99, 1.99, 2.08, 2.11], "Mo": [2.52, 2.56]}, "largest_move_of_the_host_A": 0.28, "guest_Bader_charge_e": -2.09, "change_in_work_function_eV": 0.0, "segregation_energy_eV": -2.52}, "change_in_work_of_separation_eV_per_guest": {"r²SCAN": -0.32, "RPBE": -0.28}, "at_this_coverage": {"r²SCAN": {"J_m2": -0.03, "percent_of_the_clean_work": -0.6}}, "agreement": "The methods agree on the sign. In r²SCAN and RPBE it lowers the work of this parting, which may not be the easiest. They span 0.04 eV, or 12% of the largest."}, "with_the_guest_on_the_face_of_the_other_material": "No value is given. That parting may be the easier one.", "notes_on_the_results": {"doubts": ["The host's moves on the faces count from a stored cell, which moves by up to 0.2 Å with no guest.", "In r²SCAN, PBEsol and RPBE, on the faces, the cell without the guest is magnetic, and the guest can change its moments.", "The clean MoSi2 parts more easily within itself, so this isn't where the joint would break, and its own atoms may also gain by staying on the other face.", "So its faces are metastable, and the value of a guest that disturbs them is unsure by up to about 2.0 eV."]}}, "structure": {"about": "The lowest form at the interface, relaxed in r²SCAN, in Å, from the guest outwards. The interface is normal to z.", "cell": [[13.552, 0.0, 0.0], [6.744, 11.755, 0.0], [-0.234, 0.089, 22.927]], "atoms": "B 0.00 0.00 0.00; Si -1.71 -0.92 0.07; Mo 1.14 0.80 1.49; Mo -0.45 -0.20 -2.17; Mo 0.69 -2.16 0.03; Mo -1.47 1.72 0.13; Si 1.84 1.11 -2.10; Si 2.92 -0.83 0.12; O -1.12 1.62 2.35; Si 1.82 -1.49 -2.13; Si 0.80 3.07 0.20; Si -0.41 2.38 -2.10; O 1.48 -0.02 3.22; Si -0.41 -2.83 -2.12; Mo 3.11 1.75 0.23; Si -2.67 1.11 -2.13; Si -1.58 -3.42 0.13; Si -2.69 -1.51 -2.19; Si -3.89 0.47 0.12; Mo -3.88 -2.14 0.08; Si 0.71 0.45 -4.40; Si -1.50 4.32 0.08; Si 2.94 -3.52 0.19; Mo 4.08 -0.19 -2.13; Mo 1.85 3.69 -2.12; Si -1.76 2.38 3.61; Si -1.53 -0.86 -4.44; Mo 0.69 -4.69 0.60; Si 2.27 -1.11 4.09; Si -3.76 2.99 0.12; Mo 0.73 -2.17 -4.37; Mo -1.54 1.75 -4.41; Mo 1.85 -4.14 -2.10; O 3.27 -2.06 3.20; Mo -2.67 3.69 -2.13; Si 4.11 2.41 -2.11; Si -4.46 -1.58 2.33; Si 5.26 0.34 0.05; Si 2.98 4.39 0.08; Mo -2.67 -4.11 -2.13; Si 2.99 -0.85 -4.39; O -3.52 -1.88 3.62; Si 4.51 1.91 2.24; Mo -4.94 -0.21 -2.15; Si 4.09 -2.83 -2.11; Si 0.71 3.06 -4.41; O 1.20 -2.03 4.88; O -0.60 2.76 4.69; Si -0.43 5.01 -2.16; O -2.44 3.80 3.13; O -2.96 1.55 4.40; Mo 2.97 1.74 -4.41; Mo 5.16 -2.18 0.04; Si 4.56 -2.50 2.32; Mo 0.74 5.66 0.05; Si -1.29 -5.13 2.33; O -2.17 -4.22 3.34; Si -0.36 -5.40 -2.07; Si -3.80 0.45 -4.39; O -1.45 -2.43 5.10; Si -1.55 -3.49 -4.41; O 0.31 -5.06 2.92; Si -4.94 2.40 -2.13; Si -2.70 -3.07 4.35; Si -3.79 -4.72 0.16; Si 1.10 5.47 2.37; Si -4.94 -2.82 -2.13; O 3.25 -0.35 5.14; O 4.15 2.85 3.53; Si -6.12 -0.84 0.03; Mo -3.81 -2.17 -4.39; Si 5.32 3.18 0.19; Si -0.07 -2.10 5.87; O 2.41 4.87 3.13; Si -3.57 4.64 2.32; O 2.03 3.16 5.06; Si 2.98 -3.49 -4.36; Si -1.57 4.34 -4.44; Si 0.74 -4.78 -4.37; O -5.77 -0.81 2.94; Si 0.57 3.03 5.76; Si -3.79 3.06 -4.42; Si 3.16 3.93 4.22; O 5.89 1.12 2.75; O -0.29 -0.68 6.60; Mo -0.39 -0.24 -6.63; Si 6.37 1.12 -2.14; Si 4.09 5.04 -2.16; Si 5.21 0.44 -4.42; Si 2.95 4.36 -4.43; Si 1.84 -1.64 -6.54; Si -4.27 1.49 5.36; Si 1.82 1.20 -6.68; O 0.69 1.80 6.79; Si -6.16 -3.49 0.15; Mo 5.22 -2.15 -4.40; Si -0.42 2.39 -6.76; Mo 0.70 5.66 -4.39; O 2.28 -5.01 4.73; Si -2.65 1.10 -6.70; O -5.63 1.29 4.47; Si -0.42 -2.83 -6.73; Si -2.70 -1.56 -6.61; Si 5.22 3.07 -4.39; Si 4.70 -0.27 5.83; Si -3.78 -4.77 -4.42; Si -6.05 -0.86 -4.43; O -3.77 -3.78 5.33; O 5.91 -0.52 4.77; Si 0.11 0.52 7.60; Si -4.92 -5.43 -2.14; Mo 6.35 3.73 -2.13; O -4.19 0.26 6.42; O 0.19 -3.29 6.94; Mo 7.48 1.76 0.00; Si -7.21 -1.52 -2.18; Mo 5.22 5.75 0.09; Si 6.88 0.28 3.75; Mo 1.85 3.73 -6.65; Mo 4.12 -0.22 -6.72; O 0.26 4.43 6.53; Mo 1.87 -4.14 -6.59; Mo -2.67 3.72 -6.67; O -4.45 2.89 6.16; O 4.87 1.21 6.41; O 4.12 4.88 5.13; Si 4.08 2.42 -6.72; Mo -2.65 -4.14 -6.61; Si -6.05 -3.48 -4.39; Mo -4.94 -0.22 -6.60; Si -0.41 5.02 -6.67; Si 4.13 -2.83 -6.72; O 3.55 -3.73 6.62; Si 3.50 -5.11 5.80; O -1.23 1.01 8.38; Si -0.44 -5.44 -6.59; Mo -7.19 -4.13 -2.15; O 4.81 -1.41 6.97; Si -4.93 2.37 -6.68; Si 7.48 4.39 0.11; O 1.25 -0.05 8.60; Si -5.22 -3.59 6.03; Si -4.91 -2.84 -6.71; Si 2.34 -0.49 -8.50; Mo 7.48 1.76 -4.38; Mo 5.22 5.66 -4.36; O -5.26 -2.17 6.78; Si -4.65 -0.86 7.50; Si -1.67 -0.85 -8.69; O -6.46 -3.58 4.97; O -1.41 -5.44 6.95; O -2.59 3.28 7.93; Si -0.62 -4.36 7.86; O -3.31 -1.33 8.30; Si 4.13 -2.69 7.70; Si -3.94 3.91 7.30; Mo -1.55 1.74 -8.87; Mo 0.71 -2.28 -8.89; Si 6.37 1.12 -6.65; O 2.85 -2.21 8.55; O 3.61 2.75 8.11; O -3.57 5.36 6.71; Si 4.13 5.04 -6.69; Si 5.07 2.36 7.52; Si 0.77 5.51 7.61; O -6.58 -5.75 3.58; Si -1.88 2.35 9.04; O -1.73 -3.52 8.70; Mo 2.93 1.81 -8.91; Si 5.48 5.02 6.00; Si -8.25 -4.82 0.13; O -8.30 -3.68 3.19; O 5.72 3.67 6.84; Si 7.47 4.36 -4.40; Si -7.48 -4.58 4.23; Si 2.02 -1.17 9.46; Si 0.71 3.21 -9.23; Mo -3.82 -2.19 -8.83; Mo 6.36 3.72 -6.60; Si 0.71 -4.79 -8.65; Si -4.91 -5.41 -6.70; O 2.04 4.91 8.39; Si -7.20 -1.55 -6.67; Si -3.83 0.37 -9.16; O 6.78 5.24 5.05; Si -2.64 -2.35 9.37; Si -1.62 -3.45 -9.27; Si 0.53 0.81 -10.04; O -5.45 -4.86 6.98; O 0.48 -5.15 8.75; Si 8.62 5.02 -2.11; Si -1.54 4.37 -9.09; Si 2.94 -3.47 -9.15; O -0.67 3.20 9.70; O -5.83 -0.30 8.46; Si 3.00 4.36 -8.83; Si -3.85 2.95 -9.12; Si 2.95 3.82 9.14; O 8.68 4.58 3.34; Si 5.27 0.60 -8.94; Mo 0.68 5.73 -8.79; O 0.92 -2.05 10.29; Si -8.30 -4.78 -4.41; O -1.66 -1.48 10.34; O 0.34 -0.84 -10.54; Mo -7.19 -4.12 -6.59; Si 7.89 5.81 4.04; Mo 5.27 -2.23 -8.97; Si -6.02 -0.83 -8.76; O 6.08 1.81 8.63; O -3.02 1.94 10.10; O 1.98 3.02 10.14; O 3.09 -0.44 10.42; Si -9.43 -5.45 -2.12; O -0.50 -3.16 -10.68; Si 0.51 2.91 10.78; Si -3.76 -4.89 -9.33; Si 5.29 3.10 -9.36; Mo 9.79 5.61 0.12; O -3.84 -3.01 10.20; O -8.59 -5.31 5.14; O 0.32 1.38 11.29; Si -0.37 -1.84 11.24; O 4.50 0.55 -10.48; O -3.56 0.36 -10.85; Si -6.05 -3.40 -9.13; O 0.60 3.81 -10.87; O 4.16 4.59 9.86; Mo 7.50 1.73 -8.79; Si 6.86 0.66 9.45; O 5.76 -0.17 10.31; Mo 5.29 5.71 -8.93; O -2.51 4.94 -10.53; O 3.02 -4.59 -10.57; O -5.62 1.39 10.41; O -4.25 2.86 -10.80; Si 8.63 5.01 -6.63; Si -4.22 1.69 11.14; Mo 9.74 5.66 -4.37; O 4.92 -1.96 -10.90; Si 4.47 -0.48 11.26; O -5.27 -2.78 -10.65; Si 7.52 4.27 -8.76; O -8.27 -3.37 8.60; O 8.43 4.18 8.37; O -6.24 -4.07 10.17; O -7.24 -5.83 8.56; O 5.36 3.09 -11.05; Si -4.97 -3.71 11.10; O -4.12 -5.04 -11.01; Si -9.46 -5.45 -6.68; Si -8.19 -4.73 -8.75; Si -7.61 -4.56 9.48; Si 5.29 4.55 11.02; O 6.77 4.56 10.33; Si 7.88 5.28 9.44; O 5.39 5.72 -10.93; Mo 9.70 5.69 -8.87; O -8.70 -4.98 10.60; O 9.19 5.71 10.30; Si -9.99 -5.55 11.34"}, "notes_on_the_results": {"doubts": ["In PBEsol, at the interface, there's no value. Another form or spin state lies over 0.05 eV below r²SCAN's lowest there, in that method."]}, "run_times": ["relaxations with the learned potential PET-MAD, which propose the guest's sites, 4 runs (81 to 260 atoms): 195 to 1,921 s each on 16 vCPUs (AMD EPYC, Intel Xeon).", "r²SCAN relaxation, 3 runs (81 to 82 atoms): 50 to 219 s each on 8 vCPUs (AMD EPYC, Intel Xeon).", "r²SCAN single point, with a search for lower electronic states, in the DFT code, 4 runs (81 to 82 atoms): 230 to 566 s each on 8 vCPUs (AMD EPYC, Intel Xeon).", "PBEsol stresses of the perfect crystal, for its lattice, in the DFT code (3 atoms): 20 s on 16 vCPUs (AMD EPYC).", "PBEsol single point, with a search for lower electronic states, in the DFT code, 4 runs (81 to 82 atoms): 78 to 348 s each on 8 vCPUs (AMD EPYC).", "RPBE stresses of the perfect crystal, for its lattice, in the DFT code (3 atoms): 19 s on 16 vCPUs (AMD EPYC).", "RPBE single point, with a search for lower electronic states, in the DFT code, 4 runs (81 to 82 atoms): 99 to 531 s each on 8 vCPUs (AMD EPYC, Intel Xeon).", "r²SCAN relaxation, 16 runs (260 to 261 atoms): 292 to 3,619 s each on 16 vCPUs (AMD EPYC, AMD EPYC 9755, Intel Xeon).", "r²SCAN single point, with a search for lower electronic states, in the DFT code, 7 runs (260 to 261 atoms): 929 to 3,790 s each on 32 vCPUs (AMD EPYC, Intel Xeon).", "PBEsol single point, with a search for lower electronic states, in the DFT code, 2 runs (260 to 261 atoms): 448 to 1,008 s each on 32 vCPUs (AMD EPYC, Intel Xeon).", "RPBE single point, with a search for lower electronic states, in the DFT code, 2 runs (260 to 261 atoms): 424 to 518 s each on 32 vCPUs (AMD EPYC, Intel Xeon).", "r²SCAN relaxation, in which at least one calculation stopped for want of memory: 2,984 s on 16 vCPUs (Intel Xeon).", "r²SCAN relaxation, 5 runs (260 to 433 atoms): 22 to 98 s each on one H100.", "r²SCAN single point, with a search for lower electronic states, in the DFT code, 6 runs (260 to 433 atoms): 57 to 241 s each on one H100.", "PBEsol single point, with a search for lower electronic states, in the DFT code, 5 runs (260 to 433 atoms): 23 to 119 s each on one H100.", "RPBE single point, with a search for lower electronic states, in the DFT code, 5 runs (260 to 433 atoms): 20 to 94 s each on one H100.", "rev-vdW-DF2 stresses of the perfect crystal, for its lattice, in the DFT code (3 atoms): 36 s on 16 vCPUs (Intel Xeon).", "rev-vdW-DF2 single point, with a search for lower electronic states, in the DFT code, 2 runs (81 to 82 atoms): 112 to 179 s each on 8 vCPUs (AMD EPYC, Intel Xeon).", "rev-vdW-DF2 single point, with a search for lower electronic states, in the DFT code, 2 runs (432 to 433 atoms): 22 to 34 s each on one H100."]}